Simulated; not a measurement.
{"formula": "Ti6IrPt", "space_group": "Pm-3", "property": "Bader charges", "method": {"name": "r²SCAN, with Bader's analysis of the density", "program": "our DFT code", "known_error": "In our tests on over 100 crystals, our DFT code's and VASP's mean charges of an element differed by 0.01 e in the median, and by about 0.3 e at most, in perchlorates, where our DFT code's match a calculation with all the electrons."}, "notes": ["A Bader charge is not an oxidation state: in a salt it's usually smaller, and in an alloy it also counts how the atoms share the space.", "Our own script averages the atoms' charges, and gives any maximum of the density on a bond between two like atoms of a non-metal or metalloid to those atoms.", "Electrons between the atoms, as in an electride, count as an atom's unless the density has a maximum there.", "The values leave out spin–orbit coupling."], "caution": "The crystal's structure or ground state is in some doubt; see the notes after the results.", "values": {"mean_charges_e": {"Ti": 0.96, "Ir": -2.96, "Pt": -2.78}, "mean_basin_volumes_Å3": {"Ti": 11.8, "Ir": 28.3, "Pt": 27.5}}, "structure": {"cell": {"a": 5.018}, "sites": [["Ti", "6f", 0.2488, 0, 0.5], ["Ir", "1a", 0, 0, 0], ["Pt", "1b", 0.5, 0.5, 0.5]], "relaxed_in": "r²SCAN", "starting_structure": "a calculated one from the Open Quantum Materials Database"}, "ground_state": {"method": "r²SCAN", "program": "our DFT code", "energy_above_hull_meV_per_atom": 0, "magnetic_order": "ferrimagnetic"}, "notes_on_the_results": {"notes": ["The remaining notes are on the crystal's structure and ground state.", "DFT often gives a metal weak moments that the real one lacks, so this one's may not be real."]}, "run_times": {"this_property": ["Our DFT code, r²SCAN single point with Bader charges (8 atoms, 686 k-points, spin-polarised): 26 s on 16 vCPUs (AMD EPYC)."]}}